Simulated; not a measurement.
{"formula": "Rb2LiNbSe4", "space_group": "Fddd", "property": "spin–orbit splittings at the band edges", "method": {"name": "r²SCAN with spin–orbit coupling", "program": "dft", "known_error": "In our tests on 11 semiconductors with no atom heavier than tellurium, r²SCAN's split-off energies were typically 5% under the measured ones (in Carrier and Wei, arXiv:cond-mat/0403409), while its gaps are usually too narrow, and its spin splittings have had only one test against measurement (Sakano et al., arXiv:1205.3005)."}, "notes": ["The bands, and so the gap, were made self-consistent with spin–orbit coupling, with no atom moved.", "The crystal has an inversion, which with time reversal keeps every level twofold, so no band's spins are split.", "Coordinates of k are in the reciprocal axes of the conventional cell.", "The remaining notes are on the crystal's structure and ground state.", "The gap in r²SCAN+rVV10 is typically 20 to 30% too narrow, by our tests."], "structure": {"origin_choice": 2, "cell": {"a": 6.035, "b": 13.638, "c": 24.532}, "sites": [["Rb", "16g", 0.125, 0.125, 0.3026], ["Li", "8a", 0.125, 0.125, 0.125], ["Nb", "8b", 0.125, 0.125, 0.625], ["Se", "32h", 0.1104, 0.273, 0.82]], "relaxed_in": "r²SCAN+rVV10", "starting_structure": "a calculated one from the Alexandria database"}, "values": {"r²SCAN_gap_without_the_coupling_eV": 1.96, "r²SCAN_gap_with_the_coupling_eV": 1.95, "valence_top_at": "near k = (0.52, 0.06, 0.02)", "conduction_bottom_at": "Γ", "valence_spin_splitting_meV": 0, "valence_spin_splitting_coefficient_α_eV_Å": 0, "conduction_spin_splitting_meV": 0, "conduction_spin_splitting_coefficient_α_eV_Å": 0}, "ground_state": {"method": "r²SCAN+rVV10", "program": "dft", "energy_above_hull_meV_per_atom": 23, "magnetic_order": "none"}, "notes_on_the_results": {"notes": ["Without the coupling, neither edge is a threefold level that lies clear of the other bands, so no split-off energy is given.", "The remaining notes are on the crystal's structure and ground state.", "The crystal lies 23 meV per atom above another structure of this formula, one built by analogy with a form of Cs₂LiNbSe₄, in space group Fddd too but with its atoms arranged differently."]}, "run_times": {"this_property": ["r²SCAN single point, 2 runs (16 atoms): 19 s (20 k-points) and 19 s (80 k-points) on 4 vCPUs (Intel Xeon).", "r²SCAN single point with band energies, 3 runs (16 atoms, 20 k-points): from 21 s (bands at 27 k-points) to 24 s (bands at 45 k-points) on 4 vCPUs, summing to 68 s.", "r²SCAN+SOC single point with band energies (16 atoms, 20 k-points, with a search for the band edges over many further k-points): 25 s on 16 vCPUs (Intel Xeon).", "Together these used 14 vCPU-minutes."]}}